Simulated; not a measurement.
{"formula": "VCrFeGa", "space_group": "F-43m", "property": "plasma frequency and Fermi velocity", "method": {"name": "r²SCAN", "program": "The DFT code and BoltzTraP2 26.3.1", "known_error": "In our tests on 28 metals, its plasma frequencies missed the measured ones by 13% in the median and were mostly too high, most of all in the magnets Fe and FeSn, at 1.7 and 2.6 times the measured."}, "notes": ["BoltzTraP2 interpolated the bands from 145 irreducible k-points. The sums over the Fermi surface are at 300 K, without spin–orbit coupling. The plasma frequency is Drude's, unscreened. All electrons are taken to have one mean free path λ, which isn't calculated. Correlations that make electrons heavier are left out.", "These are the figures of the magnetic order that is given, and can change much with that order.", "The remaining notes are on the crystal's structure and ground state.", "r²SCAN puts the magnetic metals Cr, Fe and Co too low in energy beside many of their compounds, so one that has been made can seem unstable, most of all where that element is among its competing phases.", "r²SCAN can give a metal moments that are too large, or that the real one lacks, and can choose the wrong order."], "structure": {"cell": {"a": 5.939}, "sites": [["V", "4a", 0, 0, 0], ["Cr", "4c", 0.25, 0.25, 0.25], ["Fe", "4d", 0.75, 0.75, 0.75], ["Ga", "4b", 0.5, 0.5, 0.5]], "relaxed_in": "r²SCAN", "starting_structure": "a calculated one from the Open Quantum Materials Database"}, "values": {"plasma_frequency_eV": 3.7, "rms_fermi_velocity_1e5_m_per_s": 3.21, "resistivity_times_mean_free_path_1e-16_ohm_m2": 12.1, "spin_polarisation_of_current_percent": 44}, "ground_state": {"method": "r²SCAN", "program": "dft", "energy_above_hull_meV_per_atom": 64, "magnetic_order": "ferrimagnetic"}, "notes_on_the_results": {"notes": ["The mean plasma frequency is 3.14 eV for the majority spin and 1.96 eV for the minority spin, which add in squares. In these sums the two spins have 0.32 and 0.35 states per eV and atom, with root-mean-square velocities of 3.93 and 2.36 × 10⁵ m/s. With one relaxation time, the current's spin polarisation is 44%, in favour of the majority spin."]}, "run_times": {"this_property": ["r²SCAN single point with band energies, 3 runs (4 atoms, 16×16×16 k-mesh, spin-polarised): from 50 s (bands at 145 k-points) to 77 s (bands at 320 k-points) on 4 vCPUs (Intel Xeon), summing to 3.0 min.", "BoltzTraP2, band interpolation and Boltzmann transport, 2 runs (4 atoms): 10 s (6 bands, 56 irreducible k-points) and 10 s (7 bands, 145 irreducible k-points) on 4 vCPUs (Intel Xeon).", "Together these used 13 vCPU-minutes."]}}